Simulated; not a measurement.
{"formula": "Fr2KH3", "space_group": "Immm", "property": "relaxed structure and formation energy", "method": {"name": "r²SCAN+rVV10", "program": "dft", "known_error": "On compounds with a large volume per atom in our tests, it missed measured formation enthalpies by 0.06 eV per atom and volumes by 1.7% on average."}, "notes": ["A learned potential took the relaxation's first steps, and DFT finished it. No distortion of lower symmetry was looked for, except any that an order of spins or orbitals brings, so the crystal may be unstable against one.", "The values with spin–orbit coupling rest on a further run, with no atom moved. All the others leave it out.", "The hull is built from a list of measured and predicted phases of these elements, in the same method. Most of those were relaxed by a learned potential and then loosely by DFT, which in a few left the potential's cell as it was.", "The formation energy leaves out zero-point energy, which matters with so much hydrogen.", "A label such as H1 counts that element's sites, in the structure's order.", "The formation energy is relative to bcc Fr (a calculated form, as the solid has never been made), bcc K and H₂ molecules.", "Our list of phases has no other structure of this formula, so none was compared.", "Nearly all the compounds of Fr from which the hull is built are copies of like elements' compounds, so a missing competing phase is likelier than usual.", "Francium has no stable isotope, so this crystal is radioactive.", "The gap in r²SCAN+rVV10 is typically 20 to 30% too narrow, by our tests."], "values": {"formation_energy_eV_per_atom": -0.231, "energy_above_hull_meV_per_atom": 23, "band_gap_eV": 2.48, "gap_is_direct": false, "least_direct_gap_eV": 2.56, "density_g_per_cm3": 4.62, "volume_Å3_per_atom": 29.26, "magnetic_order": "none", "formation_energy_with_spin_orbit_eV_per_atom": -0.235, "band_gap_with_spin_orbit_eV": 2.45, "least_direct_gap_with_spin_orbit_eV": 2.54, "dimensions_of_bonding": 3, "is_polar": false, "nearest_neighbours_Å": {"K–H": 2.85, "Fr–H": 3.09}, "neighbours": {"Fr": "6 H (2 at 3.09, 2 at 3.13 and 2 at 3.28 Å) [FrH₆ octahedron, angles 81 to 96°]", "K": "6 H (4 at 2.85 and 2 at 3.11 Å) [KH₆ octahedron, angles 83 to 97°]", "H1": "4 Fr at 3.09 Å and 2 K at 3.11 Å", "H2": "2 K at 2.85 Å and 4 Fr (2 at 3.13 and 2 at 3.28 Å)"}, "lowest_mixture_of_other_formulas": [{"formula": "FrH", "space_group": "Fm-3m", "share_of_atoms": 0.667, "formation_energy_eV_per_atom": -0.226, "structure_is_by_analogy": true}, {"formula": "KH", "space_group": "Fm-3m", "share_of_atoms": 0.333, "formation_energy_eV_per_atom": -0.309, "structure_is_from": "the Materials Project"}], "energy_above_that_mixture_meV_per_atom": 23}, "structure": {"cell": {"a": 4.271, "b": 6.215, "c": 13.226}, "sites": [["Fr", "4i", 0, 0, 0.3307], ["K", "2a", 0, 0, 0], ["H", "2d", 0.5, 0, 0.5], ["H", "4j", 0.5, 0, 0.1422]], "relaxed_in": "r²SCAN+rVV10", "before_relaxation": {"source": "a guess, made by putting other elements into another crystal's structure, with its cell estimated from like compounds, by learned potentials and a fit to DFT's volumes", "space_group": "Immm", "cell": {"a": 4.356, "b": 6.293, "c": 13.321}, "sites": [["Fr", "4i", 0, 0, 0.331], ["K", "2a", 0, 0, 0], ["H", "2d", 0.5, 0, 0.5], ["H", "4j", 0.5, 0, 0.1461]]}}, "notes_on_the_results": {"notes": ["The relaxed crystal is itself among the listed phases, one built by analogy with a form of Cs₂KH₃.", "No moments survive from a start with parallel spins.", "The band gap is indirect, from the zone-boundary point k = (0, 0.5, 0.5) to the zone-boundary point k = (0.5, 0.5, 0). The least direct gap lies at the zone-boundary point k = (0, 0.5, 0.5). Here k is in the reciprocal axes of the conventional cell."]}, "run_times": {"relaxation_and_ground_state": ["The learned potential PET-MAD, first guess at the structure, which DFT may not use (6 atoms): 14 s on 4 vCPUs (AMD EPYC).", "r²SCAN+rVV10 single point, 3 runs (6 atoms): from 20 s (48 k-points) to 51 s (240 k-points) on 4 vCPUs (Intel Xeon), summing to 1.9 min.", "r²SCAN+rVV10 relaxation (6 atoms, 48 k-points, 5 steps): 64 s on 4 vCPUs (Intel Xeon).", "r²SCAN+rVV10 single point with band energies, 2 runs (6 atoms, 48 k-points): 25 s (bands at 18 k-points) and 32 s (bands at 80 k-points) on 4 vCPUs (Intel Xeon).", "r²SCAN+rVV10+SOC single point with band energies (6 atoms, 48 k-points, bands at 8 k-points): 60 s on 4 vCPUs (Intel Xeon).", "Together these used 21 vCPU-minutes."]}}